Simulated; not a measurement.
{"formula": "CaPdF5", "space_group": "Immm", "property": "band gap and magnetic moments under pressure", "method": {"name": "r²SCAN, from cells of slightly less and more volume with the shape and atoms relaxed, at 0 K", "program": "dft", "known_error": "In our tests of r²SCAN on nine mostly stiff crystals without moments, the gap's dE/d ln V was on average 1.0 eV from the measured one and its dE/dP 7 meV per GPa, though a soft crystal's error per GPa can be many times that, and those tests say nothing of a magnet's slopes."}, "notes": ["The remaining notes are on the crystal's structure and ground state.", "r²SCAN can choose the wrong magnetic order, or give one to a crystal that really has none."], "caution": "Some of these results are doubtful; see the notes after them.", "structure": {"cell": {"a": 4.161, "b": 6.363, "c": 8.238}, "sites": [["Ca", "2a", 0, 0, 0], ["Pd", "2c", 0.5, 0.5, 0], ["F", "2d", 0.5, 0, 0.5], ["F", "4h", 0, 0.3094, 0.5], ["F", "4i", 0, 0, 0.2644]], "relaxed_in": "r²SCAN", "starting_structure": "a calculated one from the Alexandria database"}, "values": {"gap_slope_with_pressure_meV_per_GPa": -1.0, "gap_slope_with_log_volume_eV": 0.08, "least_direct_gap_slope_with_log_volume_eV": 0.54, "log_moment_slope_with_log_volume": 0.94, "hydrostatic_bulk_modulus_GPa": 74.4}, "ground_state": {"method": "r²SCAN", "program": "dft", "energy_above_hull_meV_per_atom": 56, "band_gap_eV": 0.47, "magnetic_order": "antiferromagnetic"}, "notes_on_the_results": {"notes": ["With 2% less and more volume (steps of 0.02 in ln V), and the shape and atoms relaxed, in the same magnetic order, the pressure changes by +1.57 and −1.41 GPa, which is a bulk modulus of 74.4 GPa. Each 1% of volume changes a by 0.23%, b by 0.52% and c by 0.25%.", "The r²SCAN gap changes by 0 meV when squeezed and by +3 meV when stretched, so dE/d ln V is 0.08 eV and dE/dP is −1.0 meV per GPa. The two sides differ, so that slope is rough.", "The least direct gap changes by −10 meV when squeezed and by +11 meV when stretched, so its dE/d ln V is 0.54 eV and its dE/dP is −7.2 meV per GPa.", "The integral of the spin density's size, which is 0.08 μB per atom, changes by −1.83% when squeezed and by +1.94% when stretched, so d ln m/d ln V is 0.94.", "Its elastic constants didn't settle whether the structure is mechanically stable, and these results are for it with its symmetry kept.", "A slope of under 1 eV in the volume is within the method's error, so even its sign is unsure.", "The remaining notes are on the crystal's structure and ground state.", "Another structure of this formula, one built by analogy with a form of CaNiF₅, in space group C2/c, lies 31 meV per atom below the crystal.", "Without a U, the gap in r²SCAN of a compound with moments on an open d shell can be several times too narrow."]}, "run_times": {"this_property": ["r²SCAN relaxation in a fixed cell, 9 runs (14 atoms, 192 k-points, spin-polarised): from 17 s (3 steps) to 25 s (4 steps) on 16 vCPUs (AMD EPYC), summing to 3.0 min.", "r²SCAN single point with band energies, 3 runs (14 atoms, 192 k-points, spin-polarised): from 13 s to 18 s (both of those: bands at 60 k-points) on 16 vCPUs (AMD EPYC), summing to 48 s.", "Together these used 62 vCPU-minutes."]}}